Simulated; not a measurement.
{"formula": "C14H14N2Na2O5", "space_group": "Pc", "property": "one free layer's structure and bands, and the energy to peel it off the crystal", "method": {"name": "r²SCAN+rVV10", "program": "dft", "known_error": "In our tests its exfoliation energies lay within the wide scatter of measurements for three crystals and 35% under the one measurement for a fourth, the gaps of 11 monolayers were on average a fifth narrower than tunnelling spectra give on a substrate (which itself narrows them), and the ionisation energies of three dichalcogenides were within 0.15 eV of the usual values on a substrate, so that with the narrow gaps their affinities came out 0.4 to 0.6 eV too large, while wide-gap BN's ionisation energy was 1.5 eV too small."}, "notes": ["The layers touch through hydrogen atoms and may be held by hydrogen bonds, which hold none of the crystals in our tests.", "A layer's two faces differ, and the crystal's layers all point one way, so the free layer's energy includes that of the field across it, which the crystal lacks.", "X lies along the layer's a, and Y along its b.", "The layer is polar, so its ionisation energies and affinities are for its lower face and then its upper one, by the heights in its structure.", "The layer's values leave out spin–orbit coupling.", "The shortest contact between the crystal's layers is H–H.", "The layer was relaxed with about 14 Å of vacuum between its images, keeping its symmetry, and wasn't tested for distortions or unstable vibrations. Its cell is converged to about 0.3% by its stress, with any steps made between relaxations in fixed cells.", "The space group and the ground state are the bulk crystal's, as are the sizes of the errors in the later notes, though their warnings about the method hold for the layer too.", "The remaining notes are on the crystal's structure and ground state.", "The gap in r²SCAN+rVV10 is typically 20 to 30% too narrow, by our tests."], "caution": "Some of these results are doubtful; see the notes after them.", "values": {"exfoliation_energy_meV_per_Å2": 13.2, "exfoliation_energy_meV_per_atom": 8, "layer_band_gap_eV": 2.75, "layer_gap_is_direct": true, "layer_valence_top_at": "X", "layer_conduction_bottom_at": "X", "layer_ionisation_energy_eV": [4.27, 4.83], "layer_electron_affinity_eV": [1.52, 2.08], "layer_step_in_vacuum_level_eV": 0.56, "layer_magnetic_order": "none", "layer_thickness_between_outermost_nuclei_Å": 14.59, "layer_strain_when_freed_percent": {"least": -0.1, "greatest": 0.6}, "layer_spacing_in_the_crystal_Å": 14.9, "shortest_contact_between_layers_Å": 2.23}, "structure": {"free_layer": {"layer_group_in_its_standard_setting": "pb11", "cell": {"a": 5.664, "b": 7.893, "gamma": 90.0}, "columns": ["element", "x", "y", "height_Å"], "atoms": [["Na", 0.4005, 0.5039, -0.804], ["Na", 0.5995, 0.0039, -0.804], ["Na", 0.1427, 0.8555, 0.936], ["Na", 0.8572, 0.3555, 0.936], ["C", 0.2193, 0.7313, -6.232], ["C", 0.7806, 0.2313, -6.232], ["C", 0.0206, 0.816, -5.754], ["C", 0.9795, 0.316, -5.754], ["C", 0.3907, 0.6737, -5.358], ["C", 0.6093, 0.1737, -5.358], ["C", 0.004, 0.3391, -4.388], ["C", 0.996, 0.8391, -4.388], ["C", 0.3702, 0.6995, -3.974], ["C", 0.6298, 0.1995, -3.974], ["C", 0.1663, 0.7825, -3.478], ["C", 0.8337, 0.2825, -3.478], ["C", 0.1254, 0.8112, -2.019], ["C", 0.8746, 0.3112, -2.019], ["C", 0.3375, 0.4816, 2.155], ["C", 0.6625, 0.9816, 2.155], ["C", 0.3098, 0.5414, 3.557], ["C", 0.6902, 0.0414, 3.557], ["C", 0.1117, 0.6367, 3.982], ["C", 0.8883, 0.1367, 3.982], ["C", 0.478, 0.4926, 4.508], ["C", 0.522, 0.9926, 4.508], ["C", 0.0908, 0.6788, 5.343], ["C", 0.9092, 0.1788, 5.343], ["C", 0.4573, 0.5365, 5.842], ["C", 0.5427, 0.0365, 5.842], ["C", 0.261, 0.6298, 6.254], ["C", 0.739, 0.1298, 6.254], ["O", 0.0806, 0.3503, -1.63], ["O", 0.9194, 0.8504, -1.63], ["O", 0.2973, 0.7935, -1.219], ["O", 0.7027, 0.2935, -1.219], ["O", 0.2778, 0.1431, 0.272], ["O", 0.7222, 0.6431, 0.272], ["O", 0.1987, 0.537, 1.252], ["O", 0.8013, 0.037, 1.252], ["O", 0.4947, 0.372, 1.901], ["O", 0.5053, 0.872, 1.901], ["N", 0.4563, 0.1341, -3.145], ["N", 0.5437, 0.6341, -3.145], ["N", 0.059, 0.1932, 3.111], ["N", 0.941, 0.6932, 3.111], ["H", 0.2415, 0.7106, -7.297], ["H", 0.7585, 0.2106, -7.297], ["H", 0.1134, 0.3631, -6.43], ["H", 0.8867, 0.8631, -6.43], ["H", 0.4543, 0.1078, -5.73], ["H", 0.5457, 0.6078, -5.73], ["H", 0.1577, 0.4031, -3.99], ["H", 0.8423, 0.9031, -3.99], ["H", 0.3115, 0.0955, -3.654], ["H", 0.6885, 0.5955, -3.654], ["H", 0.412, 0.212, -2.381], ["H", 0.588, 0.712, -2.381], ["H", 0.1926, 0.2108, -0.391], ["H", 0.8074, 0.7108, -0.391], ["H", 0.3646, 0.2258, 0.83], ["H", 0.6353, 0.7258, 0.83], ["H", 0.0691, 0.1299, 2.234], ["H", 0.9309, 0.6299, 2.234], ["H", 0.2164, 0.2211, 3.532], ["H", 0.7836, 0.7211, 3.532], ["H", 0.3741, 0.9169, 4.171], ["H", 0.6259, 0.4169, 4.171], ["H", 0.0619, 0.2517, 5.66], ["H", 0.9381, 0.7517, 5.66], ["H", 0.4089, 0.9973, 6.551], ["H", 0.5911, 0.4973, 6.551], ["H", 0.2406, 0.6644, 7.297], ["H", 0.7594, 0.1644, 7.297]], "relaxed_in": "r²SCAN+rVV10"}, "bulk_crystal": {"cell": {"a": 15.301, "b": 5.631, "c": 7.904, "beta": 103.16}, "sites": [["Na", "2a", 0.0008, 0.0977, 0.0073], ["Na", "2a", 0.1184, 0.3603, 0.4078], ["C", "2a", 0.2016, 0.159, 0.07], ["C", "2a", 0.2957, 0.1897, 0.1714], ["C", "2a", 0.3231, 0.3896, 0.279], ["C", "2a", 0.3605, 0.0234, 0.1507], ["C", "2a", 0.4143, 0.4134, 0.3618], ["C", "2a", 0.45, 0.048, 0.2334], ["C", "2a", 0.4766, 0.2458, 0.3392], ["C", "2a", 0.638, 0.2739, 0.0721], ["C", "2a", 0.6693, 0.4727, 0.1733], ["C", "2a", 0.6976, 0.1054, 0.0389], ["C", "2a", 0.7608, 0.5007, 0.2361], ["C", "2a", 0.7903, 0.1272, 0.107], ["C", "2a", 0.8228, 0.3321, 0.2055], ["C", "2a", 0.9204, 0.375, 0.2774], ["O", "2a", 0.0751, 0.2246, 0.6785], ["O", "2a", 0.1405, 0.2968, 0.0983], ["O", "2a", 0.1855, 0.0008, 0.9532], ["O", "2a", 0.9462, 0.4172, 0.8279], ["O", "2a", 0.9747, 0.2033, 0.2838], ["N", "2a", 0.264, 0.4405, 0.8089], ["N", "2a", 0.8464, 0.0467, 0.5665], ["H", "2a", 0.0296, 0.3059, 0.7267], ["H", "2a", 0.1121, 0.134, 0.7762], ["H", "2a", 0.2049, 0.4329, 0.7203], ["H", "2a", 0.2914, 0.281, 0.8487], ["H", "2a", 0.3386, 0.126, 0.5652], ["H", "2a", 0.4343, 0.433, 0.9447], ["H", "2a", 0.4986, 0.0832, 0.7136], ["H", "2a", 0.5466, 0.271, 0.4033], ["H", "2a", 0.5666, 0.2481, 0.0208], ["H", "2a", 0.623, 0.3968, 0.703], ["H", "2a", 0.6735, 0.0495, 0.4601], ["H", "2a", 0.7868, 0.3449, 0.8128], ["H", "2a", 0.8118, 0.1904, 0.5102], ["H", "2a", 0.8957, 0.0966, 0.6691]], "relaxed_in": "r²SCAN+rVV10", "starting_structure": "a measured one from the Crystallography Open Database"}}, "ground_state": {"method": "r²SCAN+rVV10", "program": "dft", "energy_above_hull_meV_per_atom": 117, "magnetic_order": "none"}, "notes_on_the_results": {"notes": ["Where the edges lie is less sure than the gap, since other valleys may come close.", "The layer's gap in HSE06 isn't given, since that is set up only for a layer with a gap of its own whose two faces' vacuum levels differ by under 0.5 eV."]}, "run_times": {"this_property": ["r²SCAN+rVV10 single point, 8 runs (74 atoms): from 15 s (24 k-points) to 24 s (12 k-points, cell with vacuum) on 16 vCPUs (AMD EPYC), summing to 2.5 min.", "r²SCAN+rVV10 relaxation in a fixed cell, 5 runs (74 atoms): from 29 s (12 k-points, cell with vacuum, 7 steps) to 86 s (12 k-points, cell with vacuum, 8 steps) on 16 vCPUs, summing to 4.2 min.", "r²SCAN+rVV10 single point with band energies, 3 runs (74 atoms, 12 k-points, cell with vacuum): from 53 s (bands at 36 k-points) to 66 s (bands at 30 k-points) on 16 vCPUs (AMD EPYC), summing to 3.0 min.", "Together these used 2.6 vCPU-hours."]}}